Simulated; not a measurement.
{"reaction": "Mg(MeCp)2 → Mg(MeCp) + MeCp", "what": "Loss of MeCp from bis(methylcyclopentadienyl)magnesium as a radical, in the gas", "ligands": {"MeCp": "methylcyclopentadienyl"}, "about": "Each species is calculated as one uncharged molecule in vacuum, in its lowest form found, whatever its form in a real solid, liquid or vapour. Molecules are chosen to fill series, and some have never been made.", "series": ["Loss of MeCp from M(MeCp)2 as a radical, in the gas", "Loss of X from MgX2 as a radical, in the gas"], "method": {"program": "The DFT code, in Gaussian basis sets, with all electrons and scalar relativity (X2C).", "structures": "Shapes, conformers and spins were searched with the learned potential OrbMol-v2. The lowest few of each spin were then relaxed in PBE0-D3(BJ), which also gave the harmonic vibrations. That used x2c-TZVPPall on C and H, and the energies' basis on other atoms.", "energies": "Single points on those structures, each with a search for lower electronic states, in x2c-TZVPPall (quadruple zeta from K on) with added diffuse functions, and with no counterpoise correction. Open shells are unrestricted, and so is a singlet where that lowers it. Each species has the spin that is lowest in ωB97M-V, which is the main method. ωB97M(2) is a double hybrid.", "CCSD(T)": "On restricted Hartree–Fock orbitals, in x2c-TZVPPall, plus MP2's change on going to x2c-QZVPPall with added diffuse functions. Hf to Hg instead have cc-pwCVTZ-PP and cc-pwCVQZ-PP, with core potentials. The valence is correlated, with any shells just under it, and the rest is frozen. It isn't extrapolated to a complete basis.", "thermal_terms": "An ideal gas at 1 bar, of rigid rotors with PBE0-D3(BJ)'s unscaled harmonic vibrations. The entropy of modes under about 100 cm⁻¹ is damped by Grimme's formula. Only one conformer counts, so entropies and free energies of floppy molecules are rough. All the methods share these terms, and the spin–orbit shift.", "charges_and_bond_orders": "Intrinsic charges and spin populations come from the DFT code's own form of intrinsic atomic orbitals, and bond orders are Wiberg–Mayer indices in similar orbitals.", "spin_orbit_coupling": "Only degenerate radicals' first-order lowering is counted, from their PBE0 orbitals, or for a free atom from the DFT code's built-in PBE atom."}, "check_against_measurements": "This reaction counts as unchecked, as the check had too few cases like it. On 36 measured main-group bond enthalpies (nearly all to H, halogens or alkyls, and none of them to Ga or In), ωB97M-V is off by a mean of 10 kJ/mol (3.1%), and passes the marks that were set beforehand.", "check_of_the_search": "Of 139 random reactions that were searched again, with 2.5 times the effort and other random starts, 0 of 263 species and 2 of 32 saddles came out over 4 kJ/mol lower. The largest fall in a barrier was 41 kJ/mol (13%). The reaction enthalpies moved by a mean of 0.1 kJ/mol (0.04%). That leaves out 1 whose repeat hadn't ended.", "products_less_reactants": {"enthalpy_at_298_K_kJ_per_mol": {"ωB97M-V": 336.3, "PBE0-D3(BJ)": 316.2, "r²SCAN-D4": 312.0, "ωB97M(2)": 323.6, "CCSD(T)": 333.4}, "agreement": "The 5 values agree on its sign. They span 24 kJ/mol, or 7% of ωB97M-V's.", "its_parts_kJ_per_mol": {"ωB97M-V electronic energy": 347.0, "spin–orbit shift": 0.0, "PBE0-D3(BJ) zero-point energy": -11.3, "heating to 298 K": 0.5}, "PBE0-D3(BJ)_entropy_at_298_K_J_per_mol_K": 193, "ωB97M-V_Gibbs_energy_at_1_bar_kJ_per_mol": {"298 K": 279, "500 K": 237, "700 K": 196}, "D3(BJ)_dispersion's_part_of_PBE0's_value_kJ_per_mol": 16.9}, "the_broken_bond_in_PBE0-D3(BJ)": {"ligand": "MeCp", "binds": "by 5 of its 5 possible donor atoms", "distances_Å": {"Mg–C": [2.31, 2.313, 2.315, 2.32, 2.336]}, "sum_of_those_bonds'_orders": 0.3, "ligand's_intrinsic_charge_e": -0.9, "ligand's_Bader_charge_e": -0.85, "electronic_energy_to_part_the_unrelaxed_fragments_kJ_per_mol": 347, "their_relaxation_afterwards_kJ_per_mol": {"the rest": -1, "the ligand": -20}}, "ceilings_on_the_rate": {"method": "A rough ceiling, as no path was searched: the equilibrium constant, times the rate at which the two products would rejoin if every collision of hard spheres 5 Å across did so, and at most kT/h. A barrier to rejoining, a change of spin or the need to line up makes the real rate lower, perhaps by powers of ten. It's the forward rate alone, in the high-pressure limit, so a small molecule at a reactor's pressure can be far slower, and a surface far faster. The rates aren't checked against measurements, and an error of 10 kJ/mol changes one 8-fold at 300 °C. The methods share their entropies, whose error can be tenfold too, and isn't in the spread.", "200 °C": {"log10_of_the_rate_per_s": {"ωB97M-V": -17.1, "PBE0-D3(BJ)": -14.8, "r²SCAN-D4": -14.4, "ωB97M(2)": -15.7, "CCSD(T)": -16.7}, "spread_across_methods_in_powers_of_ten": 2.7, "in_ωB97M-V": {"set_by": "the products' parting", "ΔH_kJ_per_mol": 335, "log10_of_the_prefactor_of_exp(−ΔH/RT)_per_s": 19.9}}, "300 °C": {"log10_of_the_rate_per_s": {"ωB97M-V": -10.6, "PBE0-D3(BJ)": -8.7, "r²SCAN-D4": -8.3, "ωB97M(2)": -9.4, "CCSD(T)": -10.3}, "spread_across_methods_in_powers_of_ten": 2.2, "in_ωB97M-V": {"set_by": "the products' parting", "ΔH_kJ_per_mol": 334, "log10_of_the_prefactor_of_exp(−ΔH/RT)_per_s": 19.9}}, "400 °C": {"log10_of_the_rate_per_s": {"ωB97M-V": -6.0, "PBE0-D3(BJ)": -4.4, "r²SCAN-D4": -4.1, "ωB97M(2)": -5.0, "CCSD(T)": -5.8}, "spread_across_methods_in_powers_of_ten": 1.9, "in_ωB97M-V": {"set_by": "the products' parting", "ΔH_kJ_per_mol": 333, "log10_of_the_prefactor_of_exp(−ΔH/RT)_per_s": 19.8}}}, "species": [{"species": "Mg(MeCp)2", "name": "bis(methylcyclopentadienyl)magnesium", "formula": "C12H14Mg", "spin": "singlet", "starts_relaxed": {"by the learned potential": 32, "by DFT, until clearly higher": 3}, "in_PBE0-D3(BJ)": {"bonds_to_the_centre": [{"ligand": "MeCp", "count": 2, "binds": "by 5 of its 5 possible donor atoms", "distances_Å": {"Mg–C": [2.31, 2.313, 2.315, 2.32, 2.336]}, "sum_of_those_bonds'_orders": 0.3, "ligand's_intrinsic_charge_e": -0.9}], "angles_degrees": {"MeCp–Mg–MeCp": [174]}, "centre's_charge_e": {"intrinsic": 1.79, "Bader": 1.71}, "dipole_moment_D": 0.36, "highest_filled_level_eV": -6.06, "orbital_gap_eV": 5.77, "zero_point_energy_kJ_per_mol": 584.3, "entropy_at_298_K_J_per_mol_K": 471, "strongest_harmonic_infrared_bands_[cm⁻¹,km/mol]": [[509, 112], [778, 285], [841, 141], [1051, 45], [3041, 72]], "atoms_Å": "Mg 0.000 0.000 0.000; C -1.295 -1.924 0.000; C -2.135 -0.858 0.403; C -2.851 -0.740 1.709; C -2.212 0.047 -0.683; C -1.433 -0.463 -1.752; C -0.865 -1.684 -1.329; H -1.042 -2.785 0.603; H -3.847 -1.186 1.652; H -2.979 0.303 2.004; H -2.311 -1.250 2.509; H -2.785 0.963 -0.696; H -1.306 -0.003 -2.721; H -0.224 -2.326 -1.915; C 0.749 1.701 1.387; C 1.210 0.482 1.939; C 0.875 -0.060 3.291; C 2.090 -0.099 0.995; C 2.179 0.760 -0.128; C 1.347 1.875 0.114; H 0.067 2.388 1.867; H -0.110 0.273 3.623; H 0.879 -1.152 3.299; H 1.600 0.272 4.038; H 2.617 -1.034 1.122; H 2.783 0.596 -1.008; H 1.200 2.716 -0.548"}}, {"species": "Mg(MeCp)", "name": "(methylcyclopentadienyl)magnesium", "formula": "C6H7Mg", "spin": "doublet", "⟨S²⟩_in_ωB97M-V": 0.75, "starts_relaxed": {"by the learned potential": 24, "by DFT, until clearly higher": 1}, "in_PBE0-D3(BJ)": {"bonds_to_the_centre": [{"ligand": "MeCp", "count": 1, "binds": "by 5 of its 5 possible donor atoms", "distances_Å": {"Mg–C": [2.337, 2.34, 2.342, 2.346, 2.365]}, "sum_of_those_bonds'_orders": 0.27, "ligand's_intrinsic_charge_e": -0.95}], "centre's_charge_e": {"intrinsic": 0.94, "Bader": 0.89}, "centre's_intrinsic_spin_population": 0.94, "dipole_moment_D": 0.42, "highest_filled_level_eV": -4.84, "orbital_gap_eV": 2.94, "zero_point_energy_kJ_per_mol": 291.9, "entropy_at_298_K_J_per_mol_K": 343, "strongest_harmonic_infrared_bands_[cm⁻¹,km/mol]": [[393, 60], [787, 127], [845, 61], [1050, 17], [3042, 38]], "atoms_Å": "Mg 0.000 0.000 0.000; C -1.926 1.333 0.013; C -1.872 0.712 -1.258; C -1.812 1.404 -2.580; C -1.986 -0.683 -1.045; C -2.124 -0.919 0.344; C -2.087 0.330 1.000; H -1.886 2.398 0.192; H -1.318 0.790 -3.334; H -1.274 2.352 -2.514; H -2.817 1.626 -2.949; H -2.000 -1.435 -1.821; H -2.249 -1.882 0.816; H -2.176 0.493 2.064"}}, {"species": "MeCp", "name": "methylcyclopentadienyl radical", "formula": "C6H7", "smiles": "CC1=CC=C[CH]1", "spin": "doublet", "⟨S²⟩_in_ωB97M-V": 0.765}], "run_times": ["search over shapes, conformers and spins, with the learned potential OrbMol-v2, 3 runs (13 to 27 atoms): 31 to 129 s each on 4 vCPUs (AMD EPYC).", "PBE0-D3(BJ) relaxations and vibrations, in the DFT code (27 atoms): 225 s on 16 vCPUs (AMD EPYC).", "single points in four functionals, with PBE0's charges and bond orders, in the DFT code (27 atoms): 143 s on 16 vCPUs (AMD EPYC).", "PBE0-D3(BJ) relaxations and vibrations, in the DFT code, 2 runs (13 to 14 atoms): 57 to 181 s each on 4 vCPUs (AMD EPYC).", "single points in four functionals, with PBE0's charges and bond orders, in the DFT code, 2 runs (13 to 14 atoms): 67 to 108 s each on 4 vCPUs (AMD EPYC).", "CCSD(T) in a triple-zeta basis, and MP2 in a quadruple-zeta one, in the DFT code (27 atoms): 41 s on one H200.", "CCSD(T) in a triple-zeta basis, and MP2 in a quadruple-zeta one, in the DFT code, 2 runs (13 to 14 atoms): 118 to 517 s each on 16 vCPUs (AMD EPYC).", "PBE0-D3(BJ) single points of the two unrelaxed fragments, in the DFT code (14 atoms): 14 s on 8 vCPUs (AMD EPYC)."]}